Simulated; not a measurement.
{"formula": "PbHgF4", "space_group": "I4/mcm", "property": "refractive index and optical absorption", "method": {"name": "r²SCAN by independent particles, moved to HSE06's gap, without excitons, local fields, phonons or spin–orbit coupling", "program": "dft", "known_error": "In our tests on 54 crystals with direct gaps over 1.2 eV, it missed the refractive index measured below the gap by 3% on average, while Abbe numbers were about a quarter too high, and absorption near the edge was often only half the measured."}, "notes": ["If p, d or f levels of Pb and Hg form a band edge, spin–orbit coupling mixes them, which can brighten a weak or forbidden transition, though not one that parity forbids, and can shrink the spread between polarisations.", "The onsets share the error of HSE06's gap. In our tests on 150 semiconductors to which it gave 1 to 4 eV, HSE06 missed the measured gap by 0.3 eV on average, and was up to about 1 eV too narrow in ionic ones.", "In our tests on five halides of Tl or Pb, HSE06's gap with the coupling was 0.4 to 1.0 eV narrower than the measured one.", "Coordinates of k are in the reciprocal axes of the conventional cell.", "The remaining notes are on the crystal's structure and ground state.", "Without spin–orbit coupling, the gap in r²SCAN of a halide of Tl or Pb is typically about 10% too narrow."], "caution": "Some of these results are doubtful; see the notes after them.", "structure": {"cell": {"a": 5.745, "c": 11.531}, "sites": [["Pb", "4a", 0, 0, 0.25], ["Hg", "4d", 0, 0.5, 0], ["F", "16l", 0.2264, 0.7264, 0.1202]], "relaxed_in": "r²SCAN", "starting_structure": "a calculated one, made by putting other elements into a structure from the Materials Project or the Crystallography Open Database and relaxing it with the learned potential PET-OMat"}, "values": {"refractive_index_at_long_wavelengths": 1.81, "electronic_permittivity": 3.27, "refractive_index_at_589_nm": 1.85, "refractive_index_at_589_nm_by_polarisation": {"across c": 1.84, "along c": 1.87}, "birefringence_at_long_wavelengths": 0.021, "birefringence_at_589_nm": 0.029, "abbe_number": 27, "onset_of_direct_absorption_at_1_per_μm_eV": 4.12, "onset_above_band_gap_eV": 0.73, "onset_of_direct_absorption_at_10_per_μm_eV": 4.62, "direct_absorption_at_589_nm_per_μm": 0, "efficiency_of_an_ideal_solar_cell_0.5_μm_thick_by_direct_absorption_percent": 0.0}, "ground_state": {"method": "r²SCAN", "program": "dft", "energy_above_hull_meV_per_atom": 2, "magnetic_order": "none"}, "notes_on_the_results": {"notes": ["Every transition is moved up by 0.96 eV, which makes the least direct gap 3.39 eV, as in HSE06. That is also its band gap.", "The transition across r²SCAN's least direct gap, at the zone-boundary point k = (0, 0, 1), is forbidden or nearly so: its Kane energy 2|p|²/m is under 0.01 eV. The first transition at that point whose mean Kane energy is 1 eV or more lies 0.84 eV higher.", "Direct absorption that is under 1 per μm, but can still matter in a thick piece, begins at the least direct gap of 3.39 eV.", "Some polarisation reaches 1 per μm at 4.11 eV, and at 4.50 eV all of them do, a spread of 0.39 eV. By axis, it is first reached at 4.50 eV across c and 4.11 eV along c.", "Up to 10 eV, the mean ε₂, smoothed by 0.1 eV, has peaks of 2.6 at 5.0 eV, 4.1 at 8.0 eV and 3.2 at 9.4 eV.", "Spin–orbit coupling, which is left out, narrows the least direct gap by 0.08 eV, and may move the onsets by as much."]}, "run_times": {"this_property": ["HSE06 single point with band energies (12 atoms, 75 k-points, bands at 5 k-points): 20 s on 16 vCPUs (Intel Xeon).", "r²SCAN single point with independent-particle optics (12 atoms, 5×5×5 k-mesh, 102 bands, k·p interpolation between the k-points): 49 s on 4 vCPUs (Intel Xeon).", "r²SCAN single point with independent-particle optics (12 atoms, 5×5×5 k-mesh, 1 k-point for the optics, 19 empty bands): 14 s on 4 vCPUs (Intel Xeon).", "Together these used 9.5 vCPU-minutes."]}}